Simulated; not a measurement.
{"formula": "Bi3S4Cl", "space_group": "C2/m", "property": "spin–orbit splittings at the band edges", "method": {"name": "r²SCAN with spin–orbit coupling", "program": "dft", "known_error": "In our tests on 11 semiconductors with no atom heavier than tellurium, r²SCAN's split-off energies were typically 5% under the measured ones (in Carrier and Wei, arXiv:cond-mat/0403409), while its gaps are usually too narrow, and its spin splittings have had only one test against measurement (Sakano et al., arXiv:1205.3005)."}, "notes": ["The bands, and so the gap, were made self-consistent with spin–orbit coupling, with no atom moved.", "The crystal has an inversion, which with time reversal keeps every level twofold, so no band's spins are split.", "Coordinates of k are in the reciprocal axes of the conventional cell.", "The remaining notes are on the crystal's structure and ground state.", "The ground state's two gaps alone don't show whether spin–orbit coupling has inverted the bands.", "Without spin–orbit coupling, the gap in r²SCAN+rVV10 of a compound of Pb, Bi or Po can be far wider than the real one, as it is in PbTe and Bi₂Te₃.", "With spin–orbit coupling a gap in r²SCAN+rVV10 is usually too narrow, unless the bands are inverted, so it needn't be nearer the real one than the gap without."], "caution": "Some of these results are doubtful; see the notes after them.", "structure": {"cell": {"a": 12.793, "b": 4.001, "c": 8.308, "beta": 112.88}, "sites": [["Bi", "2a", 0, 0, 0], ["Bi", "4i", 0.2011, 0, 0.7125], ["S", "4i", 0.1707, 0, 0.3329], ["S", "4i", 0.3634, 0, 0.0536], ["Cl", "2d", 0, 0.5, 0.5]], "relaxed_in": "r²SCAN+rVV10", "starting_structure": "a calculated one, made by putting other elements into a structure from the Materials Project or the Crystallography Open Database and relaxing it with the learned potential PET-OMat"}, "values": {"r²SCAN_gap_without_the_coupling_eV": 0.87, "r²SCAN_gap_with_the_coupling_eV": 0.26, "valence_top_at": "zone-boundary point k = (1, 0, 0)", "conduction_bottom_at": "zone-boundary point k = (1, 0, −0.5)", "valence_spin_splitting_meV": 0, "valence_spin_splitting_coefficient_α_eV_Å": 0, "conduction_spin_splitting_meV": 0, "conduction_spin_splitting_coefficient_α_eV_Å": 0}, "ground_state": {"method": "r²SCAN+rVV10", "program": "dft", "energy_above_hull_meV_per_atom": 11, "magnetic_order": "none"}, "notes_on_the_results": {"notes": ["In so narrow a gap the coupling may have inverted the bands, which this calculation doesn't check.", "Without the coupling, neither edge is a threefold level that lies clear of the other bands, so no split-off energy is given."]}, "run_times": {"this_property": ["r²SCAN single point, 2 runs (8 atoms): 4 s (60 k-points) and 15 s (225 k-points) on 4 vCPUs.", "r²SCAN single point with band energies, 2 runs (8 atoms, 60 k-points): 5 s (bands at 26 k-points) and 8 s (bands at 88 k-points) on 4 vCPUs (AMD EPYC).", "r²SCAN+SOC single point with band energies (8 atoms, 60 k-points, with a search for the band edges over many further k-points): 12 s on 16 vCPUs (Intel Xeon).", "Together these used 5.3 vCPU-minutes."]}}